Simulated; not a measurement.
{"property": "capture of carriers at a defect's level", "host": "α-quartz SiO₂", "formula": "SiO2", "space_group": "P3_221", "defect": "Al on a site of Si next to Ge on a site of Si", "symbol": "Al_Si–Ge_Si", "level": "(0/-1)", "series": ["Capture at the levels of Al_Si–Ge_Si in α-quartz SiO₂", "Capture at the (0/-1) level of Al_Si in α-quartz SiO₂, alone and with a neighbouring defect", "Capture at the (0/-1) level of Ge_Si in α-quartz SiO₂, alone and with a neighbouring defect"], "method": "Every value is calculated by DFT, and not measured, in our plane-wave PAW DFT code. Each is under its method's name: the screened hybrid HSE06; DD-r²SCAN, which is r²SCAN with a share of 1/ε∞ = 0.417 of unscreened exact exchange; the middle-range hybrid HISS; or plain r²SCAN, whose gap is too narrow. The cell has 144 sites, on r²SCAN's lattice, with one mean-value k-point and smooth cutoffs centred on 510 eV (HSE06 and HISS) and 540 eV (DD-r²SCAN and r²SCAN). Each charge's start came from a search of many sites, shapes and spins in r²SCAN and HSE06, on an earlier build. HSE06 relaxed those starts. To find two states that a downhill path joins, one charge's structure is then given the other charge and relaxed. Each method relaxed both states at those spins, and followed each along the line through the minima, with closed shells kept unpolarised. Lower electronic states were searched for at both minima's structures, and not at the other points. The points take a looser SCF tolerance than the default, which moved a test's energy by under 0.2 meV. Where the carrier leaves its orbital on the defect, the difference of the two curves is extended as a straight line. Levels have Kumagai and Oba's correction (Phys. Rev. B 89, 195205), and count from that method's own band edges. The ions beyond the cell are added, as a second vibration that a point charge displaces, to the relaxation energies, Huang–Rhys factors, light, barriers and cross-sections. Cross-sections follow Alkauskas, Yan and Van de Walle (Phys. Rev. B 90, 075202), on each method's anharmonic curves. All take HSE06's electron–phonon coupling with the bands within 26 meV of the edge, uncorrected for the cell's charge, and a point charge's Sommerfeld factor at HSE06's harmonic mean mass. That analysis is by our own code. There is no spin–orbit coupling, dispersion term, vibrational entropy or narrowing of the gap by vibrations.", "lab_check": {"result": "This kind missed most of the marks that were set before it was compared with measurements. Only its levels passed. The figures are HSE06's, mostly for Si, Ge and GaN, and no gate oxide or silicon nitride was checked.", "levels": "Passed in HSE06 and DD-r²SCAN, and missed in the other two. 55 of 57 were found, and missed by 0.13 eV on average (10% of the gap), and by up to 0.67. DD-r²SCAN's missed by 0.13, HISS's by 0.18 and r²SCAN's by 0.28. Differences within a host missed by 0.14 eV, which is 90% of their mean size, though those over 0.2 eV had the right sign in 93% of pairs. The only three in oxides (Ga₂O₃ and ZnO) were all about 0.4 eV too shallow (34 to 71% of their depth). HSE06's gaps of GaN and AlN are 8% too narrow, and the other hybrids' 5 to 16% too wide. Oxides' gaps may be further off.", "relaxation_energies": "Missed. 20 were too large by 0.17 eV on average (53% of the measured mean), as an offset and not a factor, and the other hybrids' were larger still. In GaN about 0.07 eV of that comes from how the measured ones are defined. Changes within a host were good to 28%, and those over 0.1 eV had the right sign in 96% of pairs. Ten phonon energies were 37% too low, largely as they leave out the ions beyond the cell.", "light": "Missed. All 16 energies were too low, by 0.45 eV on average (17%; DD-r²SCAN's missed by 12% and HISS's by 11%) and by up to 1.3 in ZnO, though changes over 0.2 eV within a host all had the right sign. Ten widths in GaN were within 11% on average, but their order was unreliable.", "cross_sections": "Missed badly. 30 of 44 got a value. The 16 that release under three times their relaxation energy were off by a median factor of 10, and by up to 10⁵. The other 14 were off by a median factor of about 6,000, and by up to 10¹⁰ or more, nearly all too low, as were all 7 at attractive centres.", "barriers": "Missed. The cross-sections' own had a value for only 11, which missed by 0.02 eV on average, or as much as their size. Of the 16 classical barriers on the curves, 8 were under 0.1 eV, and the rest were 0.12 to 2.3 eV. So a high barrier or a small cross-section here doesn't show that the real capture is slow."}, "known_error": "A random sample, of 69 levels of 25 defects, was repeated in HSE06 in a cell about twice as large, at one k-point. In gaps over 2 eV the levels moved by 0.3% of the gap on average, the relaxation energies by 1.5% of their mean and the barriers by 5% of theirs. In narrower gaps those were 1.3%, 7% and 27%, the last mostly in a few cases. Cross-sections typically moved under twofold, but at worst by over 10⁵ (in Ge). By the later, fuller set of those repeats, about one in nine distances between the minima, and one in seven Huang–Rhys factors, moved by 10% or more. Searching 26 crossings in all coordinates changed their barriers by about 20% of their mean, and lowered 5 by over 0.1 eV. In a small cell, VASP's HSE06 repeated 172 sums of the two relaxation energies to 0.3% of their mean in the wider gaps, and to 0.5% in the narrower. In one more it ended in another electronic state, and was 55% higher. A barrier that rests on an extended curve is rough. Searching 61 defects again, with three times the random moves, found a lower state at 7 of their 183 stable charges (4%).", "definitions": "Q is the mass-weighted distance along the straight line from the higher charge's minimum (x = 0) to the lower's (x = 1). A charge's relaxation energy is its energy at the other's structure above its own minimum. Its phonon energy is from the cell's curvature along Q about that minimum, and its Huang–Rhys factor counts the phonons in its relaxation. A barrier on the curves is the least classical energy at which the two states meet, with the carrier at its band's edge. Tunnelling or a crossing off the line can make a real activation energy far lower, and a repulsive centre's field adds to it. Marcus's is (released − λ)²/4λ, for the mean relaxation energy λ, where the two are within twofold. A capture is inverted if it releases more than the final charge's relaxation energy. Light's energies are vertical ones, between the level and that band's edge. They're given where they lie in the gap and both charges keep the carrier on the defect, and don't show that it glows. A width is at half height, for a Gaussian. It takes one vibration along the line for all those in the cell, and so is narrower than they would give wherever soft and stiff ones both take part. A cross-section is for direct capture by many phonons alone, into one final structure, and is the coefficient over √(3kT/m), with the density-of-states mass. It leaves out capture through excited or hydrogen-like states, other vibrations, Auger capture and light, so a real one can be far larger. The carrier is taken to be in its band, though many oxides trap holes by themselves. A host's atom between the sites, with an empty site beside it, has sometimes just swung aside by about 1 Å, with its bonds whole. A small v is a vacancy.", "notes_with_values_in_HSE06_unless_they_name_another_method": ["Some of these results are doubtful; see the notes after them."], "band_gap_eV": {"HSE06": 7.82, "DD-r²SCAN": 10.58, "HISS": 8.97, "r²SCAN": 6.61}, "level_above_valence_band_eV": {"HSE06": 1.36, "DD-r²SCAN": 3.11, "HISS": 1.96, "r²SCAN": 0.83}, "distance_between_the_minima_u½Å": {"HSE06": 2.29, "DD-r²SCAN": 2.45, "HISS": 2.43, "r²SCAN": 1.32}, "longest_move_of_an_atom_Å": {"HSE06": 0.16, "DD-r²SCAN": 0.18, "HISS": 0.18, "r²SCAN": 0.07}, "part_of_each_relaxation_energy_from_ions_beyond_the_cell_eV": 0.33, "states": [{"charge": 0, "net_spin_μB": 1, "structure_in_HSE06": "One Al lies on a 4-fold site of Si, with 4 O at 1.69 to 1.85 Å. One Ge lies on a 4-fold site of Si, with 4 O at 1.71 to 1.80 Å. Those two atoms are 3.35 Å apart.", "relaxation_is_a_rough_one_from_an_extended_curve_in": "r²SCAN", "relaxation_energy_eV": {"HSE06": 0.81, "DD-r²SCAN": 1.48, "HISS": 1.27, "r²SCAN": 0.55}, "phonon_energy_meV": {"HSE06": 31, "DD-r²SCAN": 38, "HISS": 38, "r²SCAN": 33}, "Huang_Rhys_factor": {"HSE06": 18.0, "DD-r²SCAN": 33.0, "HISS": 28.0, "r²SCAN": 9.4}}, {"charge": -1, "net_spin_μB": 0, "structure_in_HSE06": "One Al lies on a 4-fold site of Si, with 4 O at 1.72 to 1.74 Å. One Ge lies on a 4-fold site of Si, with 4 O at 1.68 to 1.75 Å. Those two atoms are 3.13 Å apart.", "relaxation_energy_eV": {"HSE06": 1.31, "DD-r²SCAN": 1.72, "HISS": 1.68, "r²SCAN": 0.66}, "phonon_energy_meV": {"HSE06": 41, "DD-r²SCAN": 48, "HISS": 48, "r²SCAN": 40}, "Huang_Rhys_factor": {"HSE06": 26.0, "DD-r²SCAN": 32.0, "HISS": 31.0, "r²SCAN": 11.0}}], "electron_capture": {"reaction": "Al_Si–Ge_Si(0) + e⁻ → Al_Si–Ge_Si(-1)", "centre": "neutral", "energy_released_eV": {"HSE06": 6.46, "DD-r²SCAN": 7.47, "HISS": 7.01, "r²SCAN": 5.78}, "barrier_rests_on_an_extended_curve_in": "r²SCAN", "barrier_on_the_curves_eV": {"HSE06": "over 2.5", "DD-r²SCAN": "over 2.5", "HISS": "over 2.5", "r²SCAN": "over 2.5"}, "Marcus's_barrier_eV": {"HSE06": "over 2.5", "DD-r²SCAN": "over 2.5", "HISS": "over 2.5", "r²SCAN": "over 2.5"}, "emitted_light_eV": {"HSE06": 5.16, "DD-r²SCAN": 5.75, "HISS": 5.33, "r²SCAN": 5.12}, "its_width_at_0_K_eV": {"HSE06": 0.69, "DD-r²SCAN": 0.74, "HISS": 0.74, "r²SCAN": 0.56}, "absorbed_light_that_frees_the_carrier_eV": {"HSE06": 7.27, "DD-r²SCAN": 8.95, "HISS": 8.28}, "doubts_on_the_cross_section": "In HSE06 the capture releases over three times its relaxation energy, where one vibration gives far too little, and other routes usually take over.", "direct_multiphonon_cross_section_at_300_K_cm²": {"HSE06": "under 1e-24", "DD-r²SCAN": "under 1e-24", "HISS": "under 1e-24", "r²SCAN": "under 1e-24"}, "in_HSE06": {"coupling_eV_per_u½Å": 0.016, "coupling_taken_at": "Al_Si–Ge_Si(-1)", "Sommerfeld_factor_at_300_K": 1.0}}, "hole_capture": {"reaction": "Al_Si–Ge_Si(-1) + h⁺ → Al_Si–Ge_Si(0)", "centre": "attractive", "energy_released_eV": {"HSE06": 1.36, "DD-r²SCAN": 3.11, "HISS": 1.96, "r²SCAN": 0.83}, "barrier_rests_on_an_extended_curve_in": "HSE06, DD-r²SCAN, HISS and r²SCAN", "barrier_on_the_curves_eV": {"HISS": "0.1 to 0.2, by where the extension begins", "r²SCAN": 0.04}, "Marcus's_barrier_eV": {"HSE06": 0.02, "DD-r²SCAN": 0.36, "HISS": 0.04, "r²SCAN": 0.02}, "emitted_light_eV": {"HSE06": 0.55, "DD-r²SCAN": 1.63, "HISS": 0.69}, "its_width_at_0_K_eV": {"DD-r²SCAN": 0.64}, "absorbed_light_that_frees_the_carrier_eV": {"HSE06": 2.67, "DD-r²SCAN": 4.83, "HISS": 3.65, "r²SCAN": 1.49}, "doubts_on_the_cross_section": "With the coupling at Al_Si–Ge_Si(-1) instead, HSE06 gives 2.7e-15 cm². A value over 1.0e-14 cm² passes what s-wave scattering allows at 300 K, so it only shows that the capture is very fast.", "direct_multiphonon_cross_section_at_300_K_cm²": {"HSE06": 5.6e-13, "DD-r²SCAN": 1.3e-16, "r²SCAN": 1.2e-12}, "its_range_among_the_hybrids_in_decades": 3.6, "in_HSE06": {"coupling_eV_per_u½Å": 0.061, "coupling_taken_at": "Al_Si–Ge_Si(0)", "Sommerfeld_factor_at_300_K": 63.0, "coefficient_at_300_K_cm³_per_s": 3.2e-06, "cross_section_cm²": {"150 K": 9.9e-13, "450 K": 4.5e-13}, "its_activation_energy_near_300_K_eV": -0.02}}, "agreement_between_methods": {"the_level_lies": {"in the gap's lower half": "HSE06, DD-r²SCAN, HISS and r²SCAN"}, "the_lower_barrier_on_the_curves_is": {"the hole's": "HSE06, DD-r²SCAN and r²SCAN"}, "the_electron's_capture_is": {"inverted": "HSE06, DD-r²SCAN, HISS and r²SCAN"}, "the_hole's_capture_is": {"inverted": "HSE06, DD-r²SCAN, HISS and r²SCAN"}, "range_of_λ_among_the_hybrids_as_percent_of_its_mean": 40}, "atoms_in_HSE06": {"orbital_that_takes_the_carrier": "By Löwdin's projections at x = 0.5 and one k-point, which can make like atoms differ, it has 54% on O7 (mostly p), 18% on O6 (mostly p) and 9% on O2 (mostly p), and 1% on the half of the atoms that is furthest from the defect.", "columns": "atom | place at x = 0, in Å from the defect's middle | move to x = 1, in Å | moments at x = 0 and 1, in μB | Bader charges likewise", "nearest_atoms": ["Al1 | -0.46 1.29 0.96 | -0.05 -0.12 -0.09 | 0.01 0.00 | 2.58 2.59", "Ge1 | 0.46 -1.29 -0.96 | -0.05 0.12 0.00 | 0.02 0.00 | 2.62 2.62", "O1 | 1.15 1.34 1.47 | -0.04 0.00 -0.02 | 0.01 0.00 | -1.67 -1.68", "O2 | -1.03 2.65 0.13 | -0.09 0.03 0.14 | 0.05 0.00 | -1.64 -1.68", "O3 | -0.57 -2.51 -1.56 | 0.03 0.01 0.01 | 0.00 0.00 | -1.48 -1.51", "O4 | 1.39 -0.58 -2.21 | 0.07 -0.09 -0.04 | 0.03 0.00 | -1.47 -1.51", "O5 | 1.44 -1.81 0.34 | 0.01 0.02 -0.05 | 0.01 0.00 | -1.47 -1.51", "O6 | -1.52 0.54 2.08 | 0.02 0.04 0.09 | 0.12 0.00 | -1.58 -1.68", "O7 | -0.63 -0.01 -0.34 | 0.03 0.07 -0.11 | 0.72 0.00 | -0.89 -1.44"]}, "curves_in_HSE06": {"columns": "x | Q in u½Å | the cell's energy in eV above its own minimum, of Al_Si–Ge_Si(0) | of Al_Si–Ge_Si(-1). Brackets mark a point that the curve leaves out, as one charge's electrons are changing their state there or before it, and a dash one that wasn't obtained.", "points": ["-1.95 | -4.46 | 2.603 | 7.175", "-1.44 | -3.30 | 1.402 | 5.089", "-0.95 | -2.18 | 0.607 | 3.398", "-0.49 | -1.12 | 0.157 | 2.064", "0.00 | 0.00 | 0.000 | 0.973", "0.25 | 0.57 | 0.037 | 0.561", "0.50 | 1.15 | 0.141 | 0.256", "0.75 | 1.72 | 0.293 | 0.065", "1.00 | 2.29 | 0.474 | 0.000", "1.37 | 3.13 | (0.818) | 0.150", "1.73 | 3.96 | (1.359) | 0.612", "2.09 | 4.79 | – | 1.410", "2.46 | 5.64 | – | 2.609"]}, "host_crystal": {"primitive_cell_Å": ["4.9192 0.0000 0.0000", "-2.4596 4.2602 0.0000", "0.0000 0.0000 5.4160"], "supercell_matrix": [[-2, 1, 0], [-2, -3, 0], [2, 1, 2]], "nearest_image_Å": 13, "means_over_directions_in_r²SCAN": {"optical_permittivity": 2.4, "static_permittivity": 4.5, "mean_longitudinal_optical_phonon_meV": 124}, "masses_of_one_band_and_valley_in_HSE06": {"electron": {"density_of_states": 0.49, "harmonic_mean": 0.49}, "hole": {"density_of_states": 4.2, "harmonic_mean": 3.0}}}, "notes_on_the_results": {"notes_with_values_in_HSE06_unless_they_name_another_method": ["In HISS the range of the hole's barrier includes an extension from a point at which two orbitals seem to mix, which tends to be too high.", "In HISS the carrier changes its orbital on the defect between the minima. The curves keep to one orbital, so barriers beyond that change are less sure.", "A level that involves a strongly relaxed state can depend on the cell. "]}, "run_times": ["HSE06 relaxation and search for lower electronic states in our DFT code, 3 runs (144 atoms): 18 to 37 s each on one H100.", "HSE06 in our DFT code: both charges' relaxations, the points of both curves, and the searches for lower electronic states (144 atoms): 143 s on one H100.", "HSE06 relaxation of the perfect supercell, and band edges in the primitive cell, in our DFT code (144 atoms): 15 s on one H200.", "HSE06 electron–phonon couplings with the band edges in our DFT code (144 atoms): 112 s on one H100.", "DD-r²SCAN in our DFT code: both charges' relaxations, the points of both curves, and the searches for lower electronic states (144 atoms): 207 s on one H100.", "DD-r²SCAN relaxation of the perfect supercell, and band edges in the primitive cell, in our DFT code (144 atoms): 14 s on one H200.", "HISS in our DFT code: both charges' relaxations, the points of both curves, and the searches for lower electronic states (144 atoms): 353 s on one H100.", "HISS relaxation of the perfect supercell, and band edges in the primitive cell, in our DFT code (144 atoms): 24 s on one H200.", "r²SCAN in our DFT code: both charges' relaxations, the points of both curves, and the searches for lower electronic states (144 atoms): 582 s on 32 vCPUs (AMD EPYC 9755).", "r²SCAN relaxation of the perfect supercell, and band edges in the primitive cell, in our DFT code (144 atoms): 10 s on 32 vCPUs (AMD EPYC)."]}